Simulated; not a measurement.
{"film": "amorphous In–Ga–Zn oxide (In:Ga:Zn = 5:1:3)", "defect": "one H in an oxygen vacancy", "method": "Plane-wave PAW DFT in VASP 6.6.1, with the potentials In_d, Ga_d_GW, Zn, O and H, at 450 eV, in a periodic amorphous cell of about 72 metal atoms, made self-consistent at the one k-point (¼, ¼, ¼). Each run begins with a rough one in PBEsol, which in a charged cell gives a BRMIX warning, as it starts from neutral atoms. Every run is a single point at a structure that r²SCAN relaxed in our DFT code, in a cell that a learned potential had quenched. A defect's structure is a minimum from a search about one site. It needn't be the lowest there, nor its charge the stable one. The cell has one defect for about 100 O, and a uniform background cancels any charge. Its O are matched to the perfect film's by the least movement, which also names any vacant site, and a distance from the defect is from the nearest of that site and its H. r²SCAN and LAK are meta-GGAs, and HSE06 is a screened hybrid. A shift is a core electron's binding energy, as XPS sees it, less its element's mean in the perfect cell. An initial-state shift has no hole, and is that of the depth of r²SCAN's 1s level, for the metals too. A shift with the hole comes from the cost in total energy of taking an electron from one atom's O 1s, In 3d, Ga 2p or Zn 2p shell and out of the cell, while the valence electrons relax, without spin, and the atoms and the other core electrons are held. That cost less the 1s level's depth is set against its mean over eight O, or two atoms of that metal, drawn at random from the perfect cell, and the difference is added to the initial-state shift. A defect's cell is aligned with the perfect one on the levels of the half of the atoms that lie furthest from the defect. The atoms described are any hydroxyl's O, the nearest metal to any H on metal and, where electrons are trapped, the nearby metal or pair of metals whose spheres gain most s electrons in r²SCAN. Beside an H, those must also match the metals that hold the electrons in our DFT code. If that leaves no O or no metal, the most changed one is added, which is that within 4 Å whose 1s level the defect moves most, up or down. In, Ga and Zn count as bonded to O within 2.65, 2.35 and 2.5 Å, and to H within 2.45, 2.2 and 2.25, and H to O within 1.3.", "film's_making": "The film is modelled by 6 cubic, periodic and stoichiometric cells of 168 atoms, with no surface and no hydrogen of their own. A learned potential cooled each from a melt, at 10 K/ps from 1,900 to 700 K, at no pressure. 2 more of this film's cells were dropped for beginning to crystallise. r²SCAN relaxed the cells to zero pressure, though a cube keeps a shear stress of about 1 GPa, and aged them: it put a vacancy (neutral, and +2) or a proton at each O, or a hydride beside each metal atom, relaxed, undid that and relaxed again, and kept any form that was over 0.04 eV lower with no O–O or metal–metal bond. A wider search can still find lower ones. A sputtered or ALD film isn't made so, and its structure may differ.", "known_errors": "An initial-state shift can have the wrong sign beside a defect: in our first 450 or so defects, r²SCAN's hole added 0.4 to 1.0 eV at a hydroxyl, and took 0.3 to 1.0 eV from a metal with trapped electrons, 0.2 ± 0.1 from a hydride's metal and 0.1 ± 0.2 from an O beside a vacancy. Beside a charged defect that was alone, with no free carriers, the shifts would be roughly 0.2 eV higher for each positive charge and lower for each negative one, which can be 100% of them, and that isn't added. The few drawn atoms leave the zero of the shifts with a hole unsure by about 0.04 eV, or 8% of a shift of 0.5 eV. In five defects' cells, a cutoff of 600 eV or four k-points moved r²SCAN's shifts by at most 0.01 eV, or 2% of their mean size. Between gases, such shifts were within about 5% of those of PySCF with all electrons, though each metal had only two or three gases. No larger cell was tried, and no second code has repeated a film.", "lab_check": "Against hydroxyls' measured O 1s shifts in eight crystalline hydroxides and oxyhydroxides, r²SCAN's were 14% (0.16 eV) off on average, mostly too small, which passes our bar of 25%. LAK's and HSE06's were 12% off. In amorphous InGaZnO₄, ZnGa₂O₄ and ZnAl₂O₄, seven separations of O 1s from a metal's line, less the same in that metal's own oxide, were 92% (0.23 eV) off in r²SCAN, which misses that bar, though the sources themselves scatter by 0.1 to 0.3 eV. The shifts of metal–metal bonds in GaSe and InSe had the right sign and were 33% too small, but are too few for a test. No shift at a vacancy or a hydride was checked.", "series": "XPS shifts: single H atoms in oxygen vacancies in amorphous In–Ga–Zn oxide (In:Ga:Zn = 5:1:3)", "cell": {"name": "cell 4, site 101", "atoms_with_no_defect": "In40 Ga8 Zn24 O96", "side_Å": 13.02, "film's_density_g/cm³": 6.31}, "charge": "+1", "hydrogen_is": "H on metal", "metals_about_the_vacant_site_in_the_perfect_film": "In2GaZn", "atoms_within_4_Å_of_the_defect_or_described_below,_by_their_numbers_in_this_cell,_xyz_in_Å": "the vacant site: 0.36 0.20 -0.11; H 167: 0.00 0.00 0.00; In 13: 0.58 -1.63 0.61; In 29: -1.56 1.16 -0.40; O 85: 1.22 2.32 0.39; O 151: -0.43 0.97 -2.35; Zn 62: 1.38 1.24 1.96; Ga 45: 1.29 0.52 -2.70; O 145: 1.64 -0.68 2.26; O 132: -0.99 -1.88 1.98; O 95: -2.55 0.68 1.39; O 77: 1.48 -1.30 -2.44; O 136: -2.71 -0.40 -1.41; O 123: 0.05 -3.21 -0.57; O 155: 2.75 -2.22 0.18; Zn 56: -1.61 -0.60 -2.99; O 94: 2.73 1.54 -2.25; O 141: -1.49 3.17 0.79; O 116: -0.09 1.56 3.36; In 26: 3.18 2.60 -0.51; O 120: 3.88 1.05 0.78; Zn 59: -1.73 2.12 2.54; In 23: 3.68 -0.92 1.58; In 4: -2.94 -1.31 2.35; In 21: 0.36 4.18 0.08", "about_this_form": ["This form is a minimum in r²SCAN, but not in HSE06. Relaxing it in HSE06 in our DFT code led to another structure, with a move of 0.6 Å. All values here, HSE06's included, are at r²SCAN's structure."], "atoms": [{"line": "O 1s of atom 85", "is": "the most changed O within 4 Å", "neighbours_(and_how_many_O_each_metal_has)": "Zn at 1.91 Å (4 O), In at 2.07 Å (5 O), In at 2.18 Å (6 O)", "from_the_defect_Å": 2.35, "in_the_perfect_film": "Zn at 1.90 Å (5 O), In at 2.02 Å (5 O), In at 2.14 Å (6 O)", "moved_from_there_Å": 0.43, "initial-state_shift_in_r²SCAN_eV": -0.34, "of_which_the_change_from_the_perfect_film_eV": 0.42, "shift_with_the_hole_eV": {"r²SCAN": -0.45, "LAK": -0.43, "HSE06": -0.46}}, {"line": "In 3d of atom 13", "is": "the nearest metal to an H on metal", "neighbours": "O at 2.04, 2.11, 2.18 and 2.28 Å; H at 1.84 Å; nearest metal Zn at 3.28 Å", "from_the_defect_Å": 1.84, "in_the_perfect_film": "O at 2.03, 2.09, 2.10, 2.16 and 2.27 Å; nearest metal Zn at 3.21 Å", "moved_from_there_Å": 0.12, "initial-state_shift_in_r²SCAN_eV": 0.25, "of_which_the_change_from_the_perfect_film_eV": 0.38, "shift_with_the_hole_eV": {"r²SCAN": 0.07, "LAK": 0.04, "HSE06": 0.07}}], "other_atoms_within_4_Å": {"columns": "the atom (and its neighbours), its distance from the defect in Å, its initial-state shift in r²SCAN, and the change in that from the perfect film, in eV", "rows": ["In 29 (5 O and 1 H, was 6 O) 1.98 0.65 0.27", "O 151 (InGaZn2) 2.50 0.68 0.40", "Zn 62 (4 O, was 5 O) 2.54 -0.05 0.22", "Ga 45 (4 O) 2.78 0.29 0.20", "O 145 (In3Zn) 2.83 0.10 0.11", "O 132 (In3) 2.91 -0.46 -0.04", "O 95 (In3Zn) 2.98 0.08 -0.01", "O 77 (InGa2) 2.98 0.82 0.24", "O 136 (In2Zn2) 3.08 -0.14 0.03", "O 123 (In3) 3.26 -0.58 0.03", "O 155 (In4) 3.41 0.30 0.04", "Zn 56 (4 O) 3.45 0.19 0.10", "O 94 (In2Ga) 3.46 0.21 -0.01", "O 141 (In2GaZn) 3.59 0.46 0.04", "O 116 (In2Zn2) 3.70 0.40 0.08", "In 26 (6 O) 3.73 -0.23 0.18", "O 120 (In4) 3.73 -0.25 0.07", "Zn 59 (4 O) 3.73 0.18 -0.01", "In 23 (6 O) 3.89 -0.24 0.02", "In 4 (6 O) 3.99 -0.25 -0.04", "In 21 (5 O) 3.99 0.29 0.11"]}, "initial-state_shifts_in_r²SCAN_of_the_cell's_95_O": {"mean_change_from_the_perfect_film_of_the_13_within_4_Å_eV": 0.11, "greatest_eV": {"here": 0.94, "at_the_same_sites_in_the_perfect_film": 0.92}, "number_over_+0.8_eV": {"here": 2, "at_the_same_sites_in_the_perfect_film": 1}}, "rough_addition_to_the_shifts_beside_the_defect_if_it_were_alone,_with_no_background_or_free_carriers,_as_a_point_charge_in_the_film's_calculated_static_permittivity_eV": 0.18, "mean_seconds_for_one_hole_on_16_vCPUs,_with_the_last_two_starting_from_r²SCAN's_orbitals": {"the start in PBEsol": 206, "r²SCAN": 371, "LAK": 454, "HSE06": 2308}, "run_times": ["r²SCAN ground state, with core levels and field gradients, in VASP, 2 runs (168 atoms): 646 to 798 s each on 16 vCPUs (AMD EPYC).", "single points with a core hole in r²SCAN, then LAK, then HSE06, in VASP, 2 runs (168 atoms): 2,291 to 4,387 s each on 16 vCPUs (AMD EPYC, Intel Xeon).", "LAK ground state, with core levels and field gradients, in VASP (168 atoms): 909 s on 16 vCPUs (AMD EPYC).", "HSE06 ground state, with core levels and field gradients, in VASP (168 atoms): 2,091 s on 16 vCPUs (AMD EPYC)."]}